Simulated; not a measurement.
{"formula": "Y12Ni5Bi", "space_group": "Immm", "property": "relaxed structure and formation energy", "method": {"name": "r²SCAN", "program": "dft", "known_error": "On magnetic metals in our tests, it missed measured formation enthalpies by 0.08 eV per atom and volumes by 2% on average. Its competing phases and elements may have used any of our builds. Put on one zero, their energies agreed within 0.13 meV per atom in nine of ten, but about one magnetic run in fifty ended in another state."}, "notes": ["A learned potential took the relaxation's first steps, and DFT finished it. No distortion of lower symmetry was looked for, except any that an order of spins or orbitals brings, so the crystal may be unstable against one.", "The values with spin–orbit coupling rest on a further run, with no atom moved and the spins started along c. All the others leave it out.", "The hull is built from a list of measured and predicted phases of these elements, in the same method. Most of those were relaxed by a learned potential and then loosely by DFT, which in a few left the potential's cell as it was.", "In our tests the cohesive energies of 22 transition metals missed by 0.4 eV per atom on average, and a compound carries its elements' errors in proportion.", "Without spin–orbit coupling, which lowers free atoms of Tl, Pb, Bi and Po, the cohesive energy is too high.", "The states at the Fermi level are averaged over about 0.1 eV.", "A label such as Y1 counts that element's sites, in the structure's order.", "The formation energy is relative to hcp Y (ferromagnetic in r²SCAN, unlike the real metal; the moments lower that metal by about 40 meV per Y atom), ferromagnetic fcc Ni and rhombohedral Bi.", "Our list of phases has no other structure of this formula, so none was compared."], "caution": "Some of these results are doubtful; see the notes after them.", "values": {"formation_energy_eV_per_atom": -0.36, "energy_above_hull_meV_per_atom": 1, "cohesive_energy_eV_per_atom": 4.53, "band_gap_eV": 0.0, "states_at_fermi_level_per_eV_per_atom": 0.84, "unenhanced_sommerfeld_coefficient_mJ_per_K2_per_mol_of_atoms": 1.99, "density_g_per_cm3": 5.73, "volume_Å3_per_atom": 25.25, "magnetic_order": "ferromagnetic", "kind_of_order_is_decided_in_this_method": false, "net_moment_μB_per_formula_unit": 0.53, "formation_energy_with_spin_orbit_eV_per_atom": -0.354, "band_gap_with_spin_orbit_eV": 0.0, "states_at_fermi_level_with_spin_orbit_per_eV_per_atom": 0.84, "dimensions_of_bonding": 3, "is_polar": false, "nearest_neighbours_Å": {"Ni–Ni": 2.48, "Y–Ni": 2.64, "Y–Bi": 3.4}, "neighbours": {"Y1": "2 Ni at 2.64 and 2.76 Å (84° apart), 9 Y at 3.45 to 3.78 Å and 1 Bi at 3.51 Å [1 more Ni at 3.43 Å]", "Y2": "3 Ni (1 at 2.67 and 2 at 2.83 Å), 1 Bi at 3.40 Å and 10 Y at 3.48 to 3.73 Å", "Y3": "4 Ni (2 at 2.86, 1 at 3.30 and 1 at 3.36 Å, the nearest two 51° apart), 10 Y at 3.45 to 3.80 Å and 1 Bi at 3.65 Å", "Ni1": "8 Y (4 at 2.76 and 4 at 3.30 Å)", "Ni2": "1 Ni at 2.53 Å and 8 Y (2 at 2.64, 4 at 2.83 and 2 at 3.36 Å)", "Ni3": "1 Ni at 2.48 Å and 6 Y (2 at 2.67 and 4 at 2.86 Å)", "Bi": "12 Y (4 at 3.40, 4 at 3.51 and 4 at 3.65 Å) [icosahedron]"}, "lowest_mixture_of_other_formulas": [{"formula": "Y12Ni6Bi", "space_group": "Im-3", "share_of_atoms": 0.864, "formation_energy_eV_per_atom": -0.385, "structure_is_from": "Alexandria"}, {"formula": "Y", "share_of_atoms": 0.096}, {"formula": "Y5NiBi2", "space_group": "Pnma", "share_of_atoms": 0.04, "formation_energy_eV_per_atom": -0.697, "structure_is_by_analogy": true}], "energy_above_that_mixture_meV_per_atom": 1}, "structure": {"cell": {"a": 9.41, "b": 9.713, "c": 9.944}, "sites": [["Y", "8l", 0, 0.1944, 0.2021], ["Y", "8m", 0.3076, 0, 0.3214], ["Y", "8n", 0.2982, 0.1788, 0], ["Ni", "2a", 0, 0, 0], ["Ni", "4g", 0, 0.3698, 0], ["Ni", "4j", 0.5, 0, 0.1247], ["Bi", "2c", 0.5, 0.5, 0]], "relaxed_in": "r²SCAN", "before_relaxation": {"source": "a calculated one from the Alexandria database", "space_group": "Immm", "cell": {"a": 9.439, "b": 9.7, "c": 9.981}, "sites": [["Y", "8l", 0, 0.1933, 0.2065], ["Y", "8m", 0.3072, 0, 0.3204], ["Y", "8n", 0.2947, 0.1799, 0], ["Ni", "2a", 0, 0, 0], ["Ni", "4g", 0, 0.3679, 0], ["Ni", "4j", 0.5, 0, 0.123], ["Bi", "2c", 0.5, 0.5, 0]]}}, "notes_on_the_results": {"notes": ["The relaxed crystal is itself among the listed phases, one from Alexandria.", "The magnetic order is undecided, since the lowest states are too close to rank with confidence. DFT often gives a metal weak moments that the real one lacks, so this one's may not be real."]}, "run_times": {"relaxation_and_ground_state": ["The learned potential PET-OMat, first guess at the structure, which DFT may not use (18 atoms): 7 s on 4 vCPUs (Intel Xeon).", "r²SCAN single point, 2 runs (18 atoms): 24 s (72 k-points, light settings) and 54 s (3×3×3 k-mesh, spin-polarised) on 4 vCPUs (AMD EPYC).", "r²SCAN single point, 6 runs: from 18 s (18 atoms, 72 k-points, spin-polarised, light settings) to 68 s (36 atoms, 48 k-points, spin-polarised, light settings) on 16 vCPUs, summing to 3.9 min.", "r²SCAN relaxation (18 atoms, 96 k-points, spin-polarised, 5 steps): 1.9 min on 16 vCPUs (Intel Xeon).", "r²SCAN single point with band energies (18 atoms, 192 k-points, bands at 107 k-points, spin-polarised): 2.8 min on 16 vCPUs (Intel Xeon).", "r²SCAN single point with density of states (18 atoms, 45 k-points, 360-point k-mesh for the density of states, spin-polarised): 31 s on 16 vCPUs (Intel Xeon).", "r²SCAN+SOC single point with density of states (18 atoms, 45 k-points, 360-point k-mesh for the density of states): 1.9 min on 16 vCPUs (Intel Xeon).", "Together these used 3.0 vCPU-hours."]}}